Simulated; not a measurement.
{"formula": "Ca2Pt3Ge2", "space_group": "C2/m", "property": "electric field gradients and quadrupole couplings", "method": {"name": "r²SCAN", "program": "dft", "known_error": "These runs use's own PAW data, which differ from the ground state's."}, "notes": ["The gradients are for atoms at rest. Vzz is the tensor's principal value of largest size. A coupling is the size of eQVzz/h, for the isotope's tabulated quadrupole moment Q (Stone, IAEA, INDC(NDS)-0833, 2021). A site's number counts its element's sites in the structure's order.", "Spin–orbit coupling is left out, which can move the gradients at and beside Pt. In our tests it moved some heavy elements' by next to nothing, and Bi's in Bi₂Se₃ by over half."], "caution": "Some of these results are doubtful; see the notes after them.", "values": {"sites": {"Ca": {"Vzz_1e21_V_per_m2": 1.63, "asymmetry": 0.38, "isotope": "43Ca", "quadrupole_coupling_size_MHz": 1.61, "highest_NQR_line_MHz": 0.341}, "Pt1": {"Vzz_1e21_V_per_m2": -22.9, "asymmetry": 0.71, "Vzz_axis": "towards a neighbouring Pt"}, "Pt2": {"Vzz_1e21_V_per_m2": -12.9, "asymmetry": 0.69, "Vzz_axis": "towards a neighbouring Pt"}, "Ge": {"Vzz_1e21_V_per_m2": -2.87, "asymmetry": 0.58, "isotope": "73Ge", "quadrupole_coupling_size_MHz": 13.6, "highest_NQR_line_MHz": 2.2}}}, "structure": {"cell": {"a": 10.691, "b": 3.904, "c": 7.138, "beta": 115.81}, "sites": [["Ca", "4i", 0.3743, 0, 0.2348], ["Pt", "2a", 0, 0, 0], ["Pt", "4i", 0.123, 0, 0.4367], ["Ge", "4i", 0.3462, 0, 0.7682]], "relaxed_in": "r²SCAN", "starting_structure": "a calculated one from the Alexandria database"}, "ground_state": {"method": "r²SCAN", "program": "dft", "energy_above_hull_meV_per_atom": 97, "magnetic_order": "none"}, "notes_on_the_results": {"notes": ["By Löwdin's projections in the DFT code, Pt1's d orbitals hold 9.02 electrons, and dxy + dx²−y² − (dxz + dyz)/2 − dz² is +0.08, with z along the axis of Vzz; Pt2's d orbitals hold 9.06 electrons, and dxy + dx²−y² − (dxz + dyz)/2 − dz² is +0.13, with z along the axis of Vzz. These counts move charge from anions to cations, so they compare only between sites with like neighbours, and to about 0.03 electron. A positive imbalance makes Vzz more positive, but uneven p orbitals, which aren't counted, often outweigh it.", "The gradient at Pt1 and Pt2 is what is left of large parts that cancel.", "At Ca and Ge, a coarser mesh of k-points may change the gradient by up to a quarter, or by 0.04 × 10²¹ V/m² where it is small.", "We haven't compared a gradient at Pt1 and Pt2 with measurement, so the known error doesn't cover it."]}, "run_times": {"this_property": ["r²SCAN single point with electric field gradients (7 atoms, 2,916 k-points): 70 s on 16 vCPUs (Intel Xeon).", "r²SCAN single point with electric field gradients on a coarser k-mesh as a check (7 atoms, 1,470 k-points): 2.5 min on 4 vCPUs (Intel Xeon).", "r²SCAN single point (7 atoms, 735 k-points): 9 s on 16 vCPUs (AMD EPYC).", "Together these used 31 vCPU-minutes."]}}